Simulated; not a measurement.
{"formula": "Ba6IrP2I3", "space_group": "C2/m", "property": "Bader charges", "method": {"name": "r²SCAN+rVV10, with Bader's analysis of the density", "program": "our DFT code", "known_error": "In our tests on over 100 crystals, our DFT code's and VASP's mean charges of an element differed by 0.01 e in the median, and by about 0.3 e at most, in perchlorates, where our DFT code's match a calculation with all the electrons."}, "notes": ["A Bader charge is not an oxidation state: in a salt it's usually smaller, and in an alloy it also counts how the atoms share the space.", "Our own script averages the atoms' charges, and gives any maximum of the density on a bond between two like atoms of a non-metal or metalloid to those atoms.", "The values leave out spin–orbit coupling.", "The remaining notes are on the crystal's structure and ground state.", "In our tests on compounds of Rh, Ir, Pd, Pt or Au with oxygen or a halogen, the gap in r²SCAN+rVV10 was typically 30 to 50% narrower than HSE06's, which may itself be too wide."], "values": {"mean_charges_e": {"Ba": 1.3, "Ir": -1.67, "P": -1.85, "I": -0.81}, "mean_basin_volumes_Å3": {"Ba": 29.6, "Ir": 40.2, "P": 42.8, "I": 53.3}}, "structure": {"cell": {"a": 8.048, "b": 13.938, "c": 8.687, "beta": 107.99}, "sites": [["Ba", "4i", 0.2574, 0, 0.8022], ["Ba", "8j", 0.2274, 0.1617, 0.197], ["Ir", "2a", 0, 0, 0], ["P", "4g", 0, 0.3335, 0], ["I", "2d", 0, 0.5, 0.5], ["I", "4h", 0, 0.1691, 0.5]], "relaxed_in": "r²SCAN+rVV10", "starting_structure": "a calculated one from the Alexandria database"}, "ground_state": {"method": "r²SCAN+rVV10", "program": "our DFT code", "energy_above_hull_meV_per_atom": 0, "magnetic_order": "none"}, "run_times": {"this_property": ["Our DFT code, r²SCAN+rVV10 single point with Bader charges (12 atoms, 100 k-points): 22 s on 16 vCPUs (Intel Xeon)."]}}